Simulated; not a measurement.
{"formula": "LaBO3", "space_group": "P2_1/m", "property": "infrared spectrum", "method": {"name": "r²SCAN, from the harmonic vibrations at Γ and the Born charges", "program": "dft", "known_error": "In our tests of r²SCAN on 200 measured infrared and Raman lines of 41 crystals, half of the frequencies were within 1.6% and nine in ten within 7%, soft ones worst, but no intensity was compared with a measurement."}, "notes": ["By symmetry, the optical modes are 9Ag + 6Bg, seen in Raman spectra alone; and 5Au + 7Bu, seen in infrared spectra alone.", "Only a few kinds of bond are examined in naming a mode's motion, so it may also stretch others.", "The lines are at their harmonic, transverse frequencies. Stability away from Γ wasn't calculated. Intensities are areas, averaged over directions and for a mole of the formula as it's written. A relative one has the largest as 100, and is null where symmetry forbids the line. Brackets give the direction of the field that is absorbed. Only the main shares of the kinetic energy are given.", "The remaining notes are on the crystal's structure and ground state.", "A real form can lie above another if it is made at high pressure or temperature. DFT can also misrank two forms, as r²SCAN puts rutile above anatase, and hcp Co above bcc.", "The gap in r²SCAN is typically 20 to 30% too narrow, by our tests."], "caution": "Some of these results are doubtful; see the notes after them.", "values": {"infrared_active_lines": 12, "strongest_line_cm-1": 1261, "its_intensity_km_per_mol": 1427, "total_intensity_km_per_mol": 4458, "highest_polar_longitudinal_frequency_cm-1": 1384, "lines": [{"frequency_cm-1": 86, "symmetry": "Bg", "relative_intensity": null, "raman_active": true, "kinetic_energy": "La 71%, O 25%"}, {"frequency_cm-1": 88, "symmetry": "Au (∥ b)", "relative_intensity": 3, "raman_active": false, "kinetic_energy": "O 95%", "motion": "turns BO₃ groups"}, {"frequency_cm-1": 94, "symmetry": "Ag", "relative_intensity": null, "raman_active": true, "kinetic_energy": "La 87%"}, {"frequency_cm-1": 138, "symmetry": "Ag", "relative_intensity": null, "raman_active": true, "kinetic_energy": "La 93%"}, {"frequency_cm-1": 180, "symmetry": "Bg", "relative_intensity": null, "raman_active": true, "kinetic_energy": "O 91%", "motion": "stretches La–O"}, {"frequency_cm-1": 187, "symmetry": "Bu (⊥ b)", "relative_intensity": 26, "raman_active": false, "kinetic_energy": "O 58%, La 30%", "motion": "shifts BO₃ groups"}, {"frequency_cm-1": 190, "symmetry": "Ag", "relative_intensity": null, "raman_active": true, "kinetic_energy": "O 75%"}, {"frequency_cm-1": 192, "symmetry": "Au (∥ b)", "relative_intensity": 30, "raman_active": false, "kinetic_energy": "O 71%, La 23%", "motion": "stretches La–O"}, {"frequency_cm-1": 201, "symmetry": "Bg", "relative_intensity": null, "raman_active": true, "kinetic_energy": "O 69%, La 28%", "motion": "stretches La–O"}, {"frequency_cm-1": 220, "symmetry": "Bu (⊥ b)", "relative_intensity": 30, "raman_active": false, "kinetic_energy": "O 64%, La 27%", "motion": "shifts BO₃ groups"}, {"frequency_cm-1": 227, "symmetry": "Au (∥ b)", "relative_intensity": 1, "raman_active": false, "kinetic_energy": "O 96%", "motion": "turns BO₃ groups"}, {"frequency_cm-1": 254, "symmetry": "Ag", "relative_intensity": null, "raman_active": true, "kinetic_energy": "O 79%, B 19%", "motion": "shifts BO₃ groups"}, {"frequency_cm-1": 312, "symmetry": "Ag", "relative_intensity": null, "raman_active": true, "kinetic_energy": "O 91%", "motion": "turns BO₃ groups"}, {"frequency_cm-1": 320, "symmetry": "Bg", "relative_intensity": null, "raman_active": true, "kinetic_energy": "O 100%", "motion": "turns BO₃ groups"}, {"frequency_cm-1": 326, "symmetry": "Bu (⊥ b)", "relative_intensity": 10, "raman_active": false, "kinetic_energy": "O 97%", "motion": "turns BO₃ groups"}, {"frequency_cm-1": 577, "symmetry": "Au (∥ b)", "relative_intensity": 1, "raman_active": false, "kinetic_energy": "O 89%", "motion": "bends BO₃ groups"}, {"frequency_cm-1": 593, "symmetry": "Bg", "relative_intensity": null, "raman_active": true, "kinetic_energy": "O 91%", "motion": "bends BO₃ groups"}, {"frequency_cm-1": 601, "symmetry": "Ag", "relative_intensity": null, "raman_active": true, "kinetic_energy": "O 90%", "motion": "bends BO₃ groups"}, {"frequency_cm-1": 623, "symmetry": "Bu (⊥ b)", "relative_intensity": 3, "raman_active": false, "kinetic_energy": "O 88%", "motion": "bends BO₃ groups"}, {"frequency_cm-1": 743, "symmetry": "Bu (⊥ b)", "relative_intensity": 11, "raman_active": false, "kinetic_energy": "B 82%, O 18%", "motion": "bends BO₃ groups"}, {"frequency_cm-1": 753, "symmetry": "Ag", "relative_intensity": null, "raman_active": true, "kinetic_energy": "B 78%, O 22%", "motion": "bends BO₃ groups"}, {"frequency_cm-1": 954, "symmetry": "Bu (⊥ b)", "relative_intensity": 2, "raman_active": false, "kinetic_energy": "O 100%", "motion": "stretches B–O symmetrically"}, {"frequency_cm-1": 955, "symmetry": "Ag", "relative_intensity": null, "raman_active": true, "kinetic_energy": "O 99%", "motion": "stretches B–O symmetrically"}, {"frequency_cm-1": 1237, "symmetry": "Au (∥ b)", "relative_intensity": 96, "raman_active": false, "kinetic_energy": "B 75%, O 25%", "motion": "stretches B–O antisymmetrically"}, {"frequency_cm-1": 1261, "symmetry": "Bu (⊥ b)", "relative_intensity": 100, "raman_active": false, "kinetic_energy": "B 73%, O 27%", "motion": "stretches B–O antisymmetrically"}, {"frequency_cm-1": 1271, "symmetry": "Bg", "relative_intensity": null, "raman_active": true, "kinetic_energy": "B 76%, O 24%", "motion": "stretches B–O antisymmetrically"}, {"frequency_cm-1": 1273, "symmetry": "Ag", "relative_intensity": null, "raman_active": true, "kinetic_energy": "B 73%, O 27%", "motion": "stretches B–O antisymmetrically"}]}, "structure": {"cell": {"a": 4.188, "b": 5.09, "c": 6.339, "beta": 107.87}, "sites": [["La", "2e", 0.12, 0.25, 0.2756], ["B", "2e", 0.4974, 0.25, 0.753], ["O", "2e", 0.8264, 0.25, 0.8836], ["O", "4f", 0.3421, 0.0173, 0.6721]], "relaxed_in": "r²SCAN", "starting_structure": "a measured one from the Crystallography Open Database"}, "ground_state": {"method": "r²SCAN", "program": "dft", "energy_above_hull_meV_per_atom": 16, "magnetic_order": "none"}, "notes_on_the_results": {"notes": ["The second strongest line, at 1237 cm⁻¹, is 96% as strong as the strongest, so a small error could make them change places.", "The Born charges, as means over directions and each element's atoms, are 4.16 for La, 2.07 for B and −2.08 for O. A line's dipole needn't follow from the mean Born charges, since their principal values run from 0.47 to 2.89 for B and from −3.04 to −1.27 for O.", "The remaining notes are on the crystal's structure and ground state.", "The crystal lies 16 meV per atom above another structure of this formula, a measured one (COD 2208746) in space group Pnma."]}, "run_times": {"this_property": ["r²SCAN DFPT Γ-point phonons, permittivity and Born charges with their ground state (10 atoms, 72 k-points, further k-points of its own for the field's response): 13 s on 16 vCPUs (AMD EPYC)."]}}